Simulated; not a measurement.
{"formula": "MnNi15Al4", "space_group": "P4/mmm", "property": "relaxed structure and formation energy", "method": {"name": "r²SCAN", "program": "dft", "known_error": "On magnetic metals in our tests, it missed measured formation enthalpies by 0.08 eV per atom and volumes by 2% on average. Its competing phases and elements may have used any of our builds. Put on one zero, their energies agreed within 0.13 meV per atom in nine of ten, but about one magnetic run in fifty ended in another state."}, "notes": ["A learned potential took the relaxation's first steps, and DFT finished it. No distortion of lower symmetry was looked for, except any that an order of spins or orbitals brings, so the crystal may be unstable against one.", "The hull is built from a list of measured and predicted phases of these elements, in the same method. Most of those were relaxed by a learned potential and then loosely by DFT, which in a few left the potential's cell as it was.", "In our tests the cohesive energies of 22 transition metals missed by 0.4 eV per atom on average, and a compound carries its elements' errors in proportion.", "The states at the Fermi level are averaged over about 0.1 eV.", "A label such as Ni1 counts that element's sites, in the structure's order.", "The formation energy is relative to antiferromagnetic δ-Mn (lower in r²SCAN than its usual form), ferromagnetic fcc Ni and fcc Al.", "Our list of phases has no other structure of this formula, so none was compared.", "r²SCAN can give a metal moments that are too large, or that the real one lacks, and can choose the wrong order."], "structure": {"cell": {"a": 3.536, "c": 17.613}, "sites": [["Mn", "1a", 0, 0, 0], ["Ni", "1c", 0.5, 0.5, 0], ["Ni", "2e", 0, 0.5, 0.5], ["Ni", "2h", 0.5, 0.5, 0.2012], ["Ni", "2h", 0.5, 0.5, 0.4003], ["Ni", "4i", 0, 0.5, 0.1011], ["Ni", "4i", 0, 0.5, 0.3004], ["Al", "2g", 0, 0, 0.2008], ["Al", "2g", 0, 0, 0.4002]], "relaxed_in": "r²SCAN", "before_relaxation": {"source": "a calculated one from the Alexandria database", "space_group": "P4/mmm", "cell": {"a": 3.565, "c": 17.789}, "sites": [["Mn", "1a", 0, 0, 0], ["Ni", "1c", 0.5, 0.5, 0], ["Ni", "2e", 0, 0.5, 0.5], ["Ni", "2h", 0.5, 0.5, 0.1993], ["Ni", "2h", 0.5, 0.5, 0.3996], ["Ni", "4i", 0, 0.5, 0.0995], ["Ni", "4i", 0, 0.5, 0.2996], ["Al", "2g", 0, 0, 0.2006], ["Al", "2g", 0, 0, 0.4]]}}, "values": {"formation_energy_eV_per_atom": -0.375, "energy_above_hull_meV_per_atom": 5, "cohesive_energy_eV_per_atom": 4.74, "band_gap_eV": 0.0, "states_at_fermi_level_per_eV_per_atom": 0.52, "unenhanced_sommerfeld_coefficient_mJ_per_K2_per_mol_of_atoms": 1.23, "density_g_per_cm3": 7.87, "volume_Å3_per_atom": 11.01, "magnetic_order": "ferromagnetic", "kind_of_order_is_decided_in_this_method": true, "net_moment_μB_per_formula_unit": 9.11, "dimensions_of_bonding": 3, "is_polar": false, "nearest_neighbours_Å": {"Ni–Al": 2.49, "Ni–Ni": 2.49, "Mn–Ni": 2.5}, "neighbours": {"Mn": "12 Ni (4 at 2.50 and 8 at 2.51 Å) [cuboctahedron]", "Ni1": "4 Mn at 2.50 Å and 8 Ni at 2.51 Å [cuboctahedron]", "Ni2, Ni3, Ni4 and Ni6": "8 Ni at 2.49 to 2.50 Å and 4 Al at 2.49 to 2.50 Å [cuboctahedron]", "Ni5": "2 Al at 2.49 Å, 8 Ni (6 at 2.50 and 2 at 2.51 Å) and 2 Mn at 2.51 Å [cuboctahedron]", "Al1 and Al2": "12 Ni at 2.49 to 2.50 Å [cuboctahedron]"}, "shortest_distances_of_other_pairs_Å": {"Al–Al": 3.51, "Mn–Mn": 3.54, "Mn–Al": 3.54}, "lowest_mixture_of_other_formulas": [{"formula": "Ni3Al", "space_group": "Pm-3m", "share_of_atoms": 0.8, "formation_energy_eV_per_atom": -0.424, "structure_is_from": "the Materials Project"}, {"formula": "MnNi3", "space_group": "Pm-3m", "share_of_atoms": 0.2, "formation_energy_eV_per_atom": -0.203, "structure_is_from": "the Materials Project"}], "energy_above_that_mixture_meV_per_atom": 5}, "notes_on_the_results": {"notes": ["The relaxed crystal is itself among the listed phases, one from Alexandria."]}, "run_times": {"relaxation_and_ground_state": ["The learned potential PET-OMat, first guess at the structure, which DFT may not use (20 atoms): 8 s on 4 vCPUs (AMD EPYC).", "r²SCAN single point, 8 runs (spin-polarised): from 16 s (20 atoms, 50 k-points) to 8.1 min (40 atoms, 324 k-points) on 4 vCPUs, summing to 21 min.", "r²SCAN single point, 2 runs (80 atoms, spin-polarised, light settings): 2.7 min (121 k-points) and 5.7 min (64 k-points) on 16 vCPUs (AMD EPYC).", "r²SCAN single point (20 atoms, 1,014 k-points, spin-polarised): 4 s on one H100 GPU.", "r²SCAN relaxation (20 atoms, 256 k-points, spin-polarised, 5 steps): 5 s on one H100 GPU.", "r²SCAN relaxation (40 atoms, 128 k-points, spin-polarised, 4 steps): 2.5 min on 16 vCPUs (AMD EPYC).", "r²SCAN single point (40 atoms, 128 k-points, spin-polarised, light settings): 82 s on 16 vCPUs (AMD EPYC).", "r²SCAN single point (40 atoms, 128 k-points, spin-polarised, light settings): 12 s on one H100 GPU.", "r²SCAN single point with band energies (20 atoms, 1,014 k-points, bands at 130 k-points, spin-polarised): 2.1 min on 4 vCPUs (Intel Xeon 6975P-C).", "Together these used 4.9 vCPU-hours and 21 s of an H100."]}}